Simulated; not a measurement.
{"formula": "YVO4", "space_group": "I4_1/amd", "property": "the optical frequencies, with the atoms that move in each", "method": {"name": "lattice dynamics at Γ, starting from the crystal as relaxed in LAK", "program": "VASP 6.6.1", "run_in": "LAK", "as_run": ["VASP calculated the vibrations at Γ from displacements in LAK, for the relaxed crystal."], "in_general": "The harmonic frequencies at the zone centre of the primitive cell are calculated in the ground state's own method and magnetic order, for a metal or an insulator. They leave out the longitudinal shift, anharmonicity and the rest of the zone, so they can't show that a crystal is stable. Against 15 or more crystals' measurements, r²SCAN's and HSE06's highest frequency was typically 2 or 3% off, more if soft. Our DFT code gives the force constants, or VASP the forces on displaced atoms, from which our own scripts take them. The scripts impose the crystal's symmetry and the acoustic sum rule, and find the modes."}, "notes": ["VASP calculated the vibrations at Γ from displacements in LAK, for the relaxed crystal."], "structure": {"origin_choice": 2, "cell": {"a": 7.168, "c": 6.341}, "sites": [["Y", "4a", 0, 0.75, 0.125], ["V", "4b", 0, 0.25, 0.375], ["O", "16h", 0, 0.0663, 0.2018]], "relaxed_in": "LAK", "starting_structure": "a measured one from the Crystallography Open Database"}, "values": {"lowest_optical_vibration_at_Γ_in_cm⁻¹": 94, "highest_vibration_at_Γ_without_the_longitudinal_shift_in_cm⁻¹": 906}, "notes_on_the_results": {"notes": ["Optical vibrations at Γ in cm⁻¹, each with the element that has the largest share of its kinetic energy: 94 (100% O), 138 (×2, 44% Y), 157 (86% Y), 165 (×2, 73% O), 181 (100% O), 201 (×2, 40% O), 230 (52% Y), 263 (×2, 45% O), 266 (48% O), 267 (×2, 83% O), 267 (100% O), 316 (×2, 78% O), 350 (100% O), 383 (100% O), 394 (×2, 86% O), 453 (66% O), 455 (100% O), 491 (79% O), 781 (×2, 68% O), 810 (61% O), 818 (68% O), 838 (×2, 70% O), 892 (100% O), 906 (100% O). In a polar crystal these are the transverse frequencies.", "Each element's frequency in cm⁻¹, if one of its atoms moved in every primitive cell, all in step, with the other atoms held, as a root mean square over sites and directions: Y 186, V 510 and O 498. The root mean square of all the frequencies at Γ, with the three acoustic ones as zero, is 463 cm⁻¹."]}, "run_times": {"this_calculation": ["VASP, LAK forces in one displaced cell for Γ phonons, 12 runs (12 atoms, 4×4×4 k-mesh): 61 s to 3.9 min each on 16 vCPUs, summing to 22 min."]}}